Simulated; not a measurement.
{"formula": "Sc6MnP2", "space_group": "P-62m", "property": "plasma frequency and Fermi velocity", "method": {"name": "r²SCAN", "program": "The DFT code and BoltzTraP2 26.3.1", "known_error": "In our tests on 28 metals, its plasma frequencies missed the measured ones by 13% in the median and were mostly too high, most of all in the magnets Fe and FeSn, at 1.7 and 2.6 times the measured."}, "notes": ["BoltzTraP2 interpolated the bands from 108 irreducible k-points. The sums over the Fermi surface are at 300 K, without spin–orbit coupling. The plasma frequency is Drude's, unscreened. All electrons are taken to have one mean free path λ, which isn't calculated. Correlations that make electrons heavier are left out.", "These are the figures of the magnetic order that is given, and can change much with that order.", "The remaining notes are on the crystal's structure and ground state.", "r²SCAN can give a metal moments that are too large, or that the real one lacks, and can choose the wrong order."], "values": {"plasma_frequency_eV": 1.77, "rms_fermi_velocity_1e5_m_per_s": 2.24, "resistivity_times_mean_free_path_1e-16_ohm_m2": 39.2, "lowest_plasma_frequency_eV": 1.39, "highest_plasma_frequency_eV": 2.35, "resistivity_times_mean_free_path_along_best_axis_1e-16_ohm_m2": 21.9, "resistivity_times_mean_free_path_along_worst_axis_1e-16_ohm_m2": 64.6, "spin_polarisation_of_current_percent": 3}, "structure": {"cell": {"a": 7.148, "c": 3.98}, "sites": [["Sc", "3f", 0.4143, 0, 0], ["Sc", "3g", 0.7494, 0, 0.5], ["Mn", "1a", 0, 0, 0], ["P", "2d", "1/3", "2/3", 0.5]], "relaxed_in": "r²SCAN", "starting_structure": "a calculated one from the Open Quantum Materials Database"}, "ground_state": {"method": "r²SCAN", "program": "dft", "energy_above_hull_meV_per_atom": 22, "magnetic_order": "ferrimagnetic"}, "notes_on_the_results": {"notes": ["The plasma frequency is 1.39 eV in the ab plane and 2.35 along c, with a root mean square of 1.77.", "The resistivity times λ is 64.6 × 10⁻¹⁶ Ω m² in the ab plane and 21.9 along c, with a harmonic mean of 39.2.", "The mean plasma frequency is 1.27 eV for the majority spin and 1.23 eV for the minority spin, which add in squares. In these sums the two spins have 0.35 and 0.12 states per eV and atom, with root-mean-square velocities of 1.87 and 3.08 × 10⁵ m/s. With one relaxation time, the current's spin polarisation is 3%, in favour of the majority spin."]}, "run_times": {"this_property": ["r²SCAN single point with band energies, 3 runs (9 atoms, 637 k-points, spin-polarised): from 19 s (bands at 56 k-points) to 36 s (bands at 320 k-points) on 16 vCPUs (AMD EPYC), summing to 76 s.", "BoltzTraP2, band interpolation and Boltzmann transport, 2 runs (9 atoms, 12 bands): 6 s (56 irreducible k-points) and 6 s (108 irreducible k-points) on 4 vCPUs (AMD EPYC).", "Together these used 21 vCPU-minutes."]}}